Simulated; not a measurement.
{"formula": "ScAlCO", "space_group": "P6_3mc", "property": "point defect", "of": {"defect": "Al on Sc's site"}, "method": {"name": "r²SCAN supercell at one k-point, searched from several starting structures in PBEsol, relaxed in VASP, given its energies by single points in our DFT code, corrected for its size, and set against HSE06's band edges", "program": "VASP 6.6.1 for the supercells' structures, with our DFT code for their energies, our DFT code for the band edges and the permittivity, and pydefect 0.10.1 for the correction", "known_error": "This sort of defect wasn't checked systematically, but donors' levels deeper than 0.1 eV were 0.4 eV from measured ones on average, and anion vacancies' 0.6 eV; formation energies were 0.5 eV off for Schottky and Frenkel pairs, nearly all in halides, and a like calculation of neutral oxygen vacancies was 0.8 eV off. All those tests but the oxygen vacancies' had VASP's energies for the supercells, and not our DFT code's. The cells weren't relaxed again in our DFT code, which would usually change the energies only slightly."}, "notes": ["Charges from +2 to −2 were calculated, in a supercell of 72 atoms whose images lie 9.7 Å apart. There, at one mean-value k-point, away from Γ, VASP relaxed 15 defect structures with PBEsol, and then, with r²SCAN, the best at each charge that the defect held. A relaxation stops, often at its first step in the second functional, once it is predicted to gain under 4 meV more in the first or 8 meV in the second, and that gain is counted. One that runs out of steps may have up to 50 meV left. The size correction (after Kumagai and Oba) uses a static permittivity of 13 to 22 by axis.", "O₂ is taken as no richer than at 1000 K and 1 bar, and all else is at 0 K.", "An electron that might trap itself beside it wasn't sought. Only the nearest neighbours are listed, so longer bonds may be left out.", "The remaining notes are on the crystal's structure and ground state.", "The gap in r²SCAN is typically 20 to 30% too narrow, by our tests."], "values": {"host_band_gap_eV": 2.17, "stable_charges": [0], "transition_levels": [], "formation_energy_with_fermi_level_at_valence_band_top_eV": {"0": 0.7}, "formation_energy_with_fermi_level_in_mid_gap_eV": 0.7, "growth_for_these_energies": {"favours_the_defect": "most", "chemical_potentials_from_elements_at_0_K_eV": {"Al": -0.08, "Sc": -1.67}, "in_equilibrium_with": ["solid ScAl₃C₃ from the Materials Project", "solid Al₂O₃ from the Materials Project"]}, "opposite_growth": {"chemical_potentials_from_elements_at_0_K_eV": {"Al": -0.26, "Sc": -1.13}, "in_equilibrium_with": ["solid Sc₂CO from our own calculations"], "adds_to_formation_energy_eV": 0.72}}, "structure": {"cell": {"a": 3.245, "c": 10.177}, "sites": [["Sc", "2b", "1/3", "2/3", 0], ["Al", "2a", 0, 0, 0.2167], ["C", "2b", "1/3", "2/3", 0.6381], ["O", "2a", 0, 0, 0.3932]], "relaxed_in": "r²SCAN", "starting_structure": "a calculated one from the Materials Project"}, "ground_state": {"method": "r²SCAN", "program": "our DFT code", "energy_above_hull_meV_per_atom": 0, "magnetic_order": "none"}, "notes_on_the_results": {"notes": ["Aligned by the mean electrostatic potential, HSE06's valence-band top lies 0.36 eV below r²SCAN's, and its conduction-band bottom 0.29 eV above r²SCAN's, whose gap is 1.52 eV with the supercell's settings. Unless it is said below, a deep level stays put while those edges move, so its depth changes by that edge's shift.", "The formation energies and levels are from single points in our DFT code with r²SCAN, at the same k-point, on the structures that VASP relaxed: the perfect cell's and the defect's at a charge of 0. The elements' energies are our DFT code's too, as the chemical potentials are. The structures, the spins and the orbitals that decide which states count are VASP's. So are r²SCAN's own gap and band edges above.", "The defect is neutral at every Fermi level, with no level in the gap.", "At a charge of 0, it has 3 O at 1.99 Å and 3 C at 2.32 Å, where Sc had 3 O at 2.17 Å and 3 C at 2.34 Å."]}, "run_times": {"this_property": ["Our DFT code, r²SCAN single point, 3 runs: from 4 s (8 atoms, 147 k-points) to 42 s (72 atoms, 1 k-point) on 4 vCPUs (Intel Xeon), summing to 64 s.", "Our DFT code, HSE06 single point with band energies (8 atoms, 147 k-points, bands at 2 k-points): 23 s on 16 vCPUs (AMD EPYC).", "Our DFT code, r²SCAN single point with band energies (8 atoms, 243 k-points, bands at 4 k-points): 5 s on 4 vCPUs (AMD EPYC).", "Our DFT code, r²SCAN DFPT Γ-point phonons, permittivity and Born charges with their ground state (8 atoms, 243 k-points, 576-point k-mesh for the density and further k-points of its own for the field's response): 21 s on 16 vCPUs (AMD EPYC).", "pydefect, finite-size charge corrections, 13 runs: 2 to 4 s each on 4 vCPUs (AMD EPYC), summing to 38 s.", "Its runs, timed or not, include those on the perfect crystal, and any on an element, but not those behind its hull of competing phases."]}}